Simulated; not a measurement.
{"formula": "CaMg2Al2", "space_group": "I4/mmm", "property": "plasma frequency and Fermi velocity", "method": {"name": "r²SCAN", "program": "The DFT code and BoltzTraP2 26.3.1", "known_error": "In our tests on 28 metals, its plasma frequencies missed the measured ones by 13% in the median and were mostly too high, most of all in the magnets Fe and FeSn, at 1.7 and 2.6 times the measured."}, "notes": ["BoltzTraP2 interpolated the bands from 380 irreducible k-points. The sums over the Fermi surface are at 300 K, without spin–orbit coupling. The plasma frequency is Drude's, unscreened. All electrons are taken to have one mean free path λ, which isn't calculated. Correlations that make electrons heavier are left out."], "values": {"plasma_frequency_eV": 5.13, "rms_fermi_velocity_1e5_m_per_s": 7.42, "resistivity_times_mean_free_path_1e-16_ohm_m2": 14.7, "lowest_plasma_frequency_eV": 3.79, "highest_plasma_frequency_eV": 5.68, "resistivity_times_mean_free_path_along_best_axis_1e-16_ohm_m2": 12.1, "resistivity_times_mean_free_path_along_worst_axis_1e-16_ohm_m2": 26.5}, "structure": {"cell": {"a": 4.412, "c": 12.386}, "sites": [["Ca", "2a", 0, 0, 0], ["Mg", "4d", 0, 0.5, 0.25], ["Al", "4e", 0, 0, 0.3969]], "relaxed_in": "r²SCAN", "starting_structure": "a calculated one from the Alexandria database"}, "ground_state": {"method": "r²SCAN", "program": "dft", "energy_above_hull_meV_per_atom": 95, "magnetic_order": "none"}, "notes_on_the_results": {"notes": ["The plasma frequency is 5.68 eV in the ab plane and 3.79 along c, with a root mean square of 5.13. On their own k-mesh, these sums have 0.44 states per eV and atom at the Fermi level.", "The resistivity times λ is 12.1 × 10⁻¹⁶ Ω m² in the ab plane and 26.5 along c, with a harmonic mean of 14.7."]}, "run_times": {"this_property": ["r²SCAN single point with band energies, 4 runs (5 atoms, 400 k-points): from 8 s (bands at 87 k-points) to 14 s (bands at 320 k-points) on 4 vCPUs (AMD EPYC), summing to 45 s.", "r²SCAN single point with band energies (5 atoms, 400 k-points, bands at 380 k-points): 6 s on 16 vCPUs (AMD EPYC).", "BoltzTraP2, band interpolation and Boltzmann transport, 3 runs (5 atoms, 6 bands): from 15 s (87 irreducible k-points) to 24 s (380 irreducible k-points) on 4 vCPUs (AMD EPYC), summing to 57 s.", "Together these used 8.4 vCPU-minutes."]}}